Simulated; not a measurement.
{"formula": "ZnIn4Sn", "space_group": "P2_1/c", "property": "orbital make-up of the electronic states", "method": {"name": "r²SCAN, with Löwdin's projections of the states", "program": "our DFT code", "known_error": "In our tests on 61 crystals, our DFT code and VASP agreed within 0.05 eV on a centre and 1 point on a share nine times in ten, but another choice of orbitals often changes a share by 10 to 60% of itself, and typically moves a centre by 0.1 eV, or by 0.3 for an early metal's d and 0.7 for a metal's p."}, "notes": ["Our DFT code projects the states on free atoms' orbitals, made orthogonal by Löwdin's method, and our own script averages over energy, so counts and shares are approximate.", "A shell's centre is the mean energy of the middle 80% of its filled states, over all its element's atoms, and its marks are the means around their 10% and 90% points. Its count includes its share of the bonds, so a formally empty shell has one too.", "In our tests against measurement (in arXiv:1505.05245 and arXiv:2007.11150), r²SCAN put the d states of Zn and Cd 1.6 to 3.2 eV too high.", "Energies are from the Fermi level, and states are counted down to −17 eV. A shell may have gaps between its marks, so its centre is a mean and needn't be a level. Weight in a distant band can pull a mark far out, and the centre too.", "Densities of states are of both spins, and are converged to about 5%, except beside narrow peaks and in dips. Those at the Fermi level are averaged over about 0.1 eV, so beside a steep edge they take in its tail.", "The rest of the states lies in shells that aren't named, such as most elements' outer s, or in no orbital, as between the atoms. Most metals' empty p shells aren't projected on, so their neighbours' counts and shares take in part of that weight.", "These states are calculated without spin–orbit coupling, which would split In 5p and Sn 5p.", "The remaining notes are on the crystal's structure and ground state.", "r²SCAN puts grey tin, the reference for Sn, about 0.1 eV per atom too far below white tin, the metal (against the real difference in Mehl et al., arXiv:2010.07168). So a metal's formation energy can be about 0.1 eV too high for each Sn atom, as our fit to measured intermetallics also finds, with a wide scatter. That changes its energy above the hull only where elemental Sn is a competing phase."], "caution": "The crystal's structure or ground state is in some doubt; see the notes after the results.", "structure": {"cell": {"a": 4.329, "b": 8.806, "c": 16.067, "beta": 94.03}, "sites": [["Zn", "4e", 0.2358, 0.0794, 0.4783], ["In", "4e", 0.1181, 0.2741, 0.7312], ["In", "4e", 0.1963, 0.1054, 0.9468], ["In", "4e", 0.2667, 0.741, 0.9294], ["In", "4e", 0.3016, 0.5552, 0.1452], ["Sn", "4e", 0.3633, 0.5802, 0.6875]], "relaxed_in": "r²SCAN", "starting_structure": "a calculated one from the Alexandria database"}, "values": {"filled_shells": {"Zn 3d": {"electrons_per_atom": 10.0, "centre_eV": -7.76, "lower_mark_eV": -8.1, "upper_mark_eV": -7.5}, "In 5s": {"electrons_per_atom": 1.3, "centre_eV": -4.88, "lower_mark_eV": -8.6, "upper_mark_eV": -1.2}, "In 5p": {"electrons_per_atom": 1.9, "centre_eV": -3.46, "lower_mark_eV": -8.2, "upper_mark_eV": -0.6}, "Sn 5s": {"electrons_per_atom": 1.4, "centre_eV": -6.89, "lower_mark_eV": -9.5, "upper_mark_eV": -2.3}, "Sn 5p": {"electrons_per_atom": 2.5, "centre_eV": -2.92, "lower_mark_eV": -6.9, "upper_mark_eV": -0.5}}, "states_at_the_fermi_level_per_eV_per_atom": 0.4, "mean_states_per_eV_per_atom_in_ranges_from_the_fermi_level": {"−1.5 to 0 eV": 0.43, "−0.3 to 0 eV": 0.41, "0 to 0.3 eV": 0.41, "0 to 1.5 eV": 0.43}, "shares_at_the_fermi_level_percent": {"In 5p": 52, "Sn 5p": 18, "In 5s": 18, "Sn 5s": 3, "the rest": 8}, "states_at_the_fermi_level_per_eV_per_atom_of_its_element": {"Zn 3d": 0.008, "In 5s": 0.11, "In 5p": 0.31, "Sn 5s": 0.073, "Sn 5p": 0.44}}, "ground_state": {"method": "r²SCAN", "program": "our DFT code", "energy_above_hull_meV_per_atom": 62, "magnetic_order": "none"}, "notes_on_the_results": {"notes": ["Within 1.5 eV of the Fermi level the density of states, per eV and atom and averaged over about 0.1 eV, is highest (0.48) at the upper end of that range. Within 1.5 eV of the Fermi level it is lowest (0.38) at +0.40 eV.", "The remaining notes are on the crystal's structure and ground state.", "The crystal's relaxation moved far from the starting structure.", "Started from a learned potential's guess instead, DFT relaxes the crystal into another form, with space group P2_1/c and 25.31 Å³ per atom, which is 3 meV per atom lower."]}, "run_times": {"this_property": ["Our DFT code, r²SCAN single point with density of states (24 atoms, 96 k-points, 480-point k-mesh for the density of states): 3.1 min on 16 vCPUs (Intel Xeon)."]}}